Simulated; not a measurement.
{"formula": "Ca2MnTa2O8", "space_group": "C2/c", "property": "refractive index and optical absorption", "method": {"name": "r²SCAN+U by independent particles, moved to HSE06's gap, without excitons, local fields, phonons or spin–orbit coupling", "program": "dft", "known_error": "We have no test on magnets, and in our tests on 54 other crystals with direct gaps over 1.2 eV, it missed the refractive index measured below the gap by 3% on average."}, "notes": ["In a magnet one shift for all transitions is crude, and those within an ion's own shell, which colour many such crystals, are missing.", "The onsets share the error of HSE06's gap. In our tests on 44 magnetic insulators of 3d metals, HSE06 missed the measured gap, mostly an edge of absorption, by 0.7 eV on average, and was usually too wide.", "The remaining notes are on the crystal's structure and ground state.", "In our tests on oxides of divalent Mn or Ni, the gap in r²SCAN with a U was mostly too narrow, by up to 1.8 eV.", "r²SCAN+U can choose the wrong magnetic order, or give one to a crystal that really has none."], "structure": {"cell": {"a": 18.979, "b": 6.353, "c": 5.442, "beta": 91.67}, "sites": [["Ca", "8f", 0.2093, 0.1742, 0.2446], ["Mn", "4e", 0, 0.1422, 0.25], ["Ta", "8f", 0.1136, 0.3528, 0.7529], ["O", "8f", 0.0586, 0.1519, 0.5898], ["O", "8f", 0.0717, 0.3785, 0.0847], ["O", "8f", 0.1829, 0.438, 0.4954], ["O", "8f", 0.1856, 0.155, 0.8429]], "relaxed_in": "r²SCAN+U (U = 1.7 eV on Mn)", "starting_structure": "a calculated one from the Materials Project"}, "values": {"refractive_index_at_long_wavelengths": 2.0, "electronic_permittivity": 3.99, "refractive_index_at_589_nm": 2.04, "refractive_index_at_589_nm_by_polarisation": {"at 26° from a": 2.01, "along b": 2.05, "at 28° from c": 2.06}, "birefringence_at_long_wavelengths": 0.053, "birefringence_at_589_nm": 0.057, "abbe_number": 34, "onset_of_direct_absorption_at_1_per_μm_eV": 4.53, "onset_above_band_gap_eV": 0.11, "onset_of_direct_absorption_at_10_per_μm_eV": 4.73, "direct_absorption_at_589_nm_per_μm": 0, "efficiency_of_an_ideal_solar_cell_0.5_μm_thick_by_direct_absorption_percent": 0.0}, "ground_state": {"method": "r²SCAN+U", "program": "dft", "energy_above_hull_meV_per_atom": 78, "magnetic_order": "antiferromagnetic"}, "notes_on_the_results": {"notes": ["Every transition is moved up by 0.99 eV, which makes the least direct gap 4.45 eV, as in HSE06. The band gap in HSE06 is 4.42 eV, and without phonons nothing is absorbed between the two.", "The transition across r²SCAN+U's least direct gap is weak: its Kane energy 2|p|²/m is 0.02 eV, as a mean over polarisations. That is summed over the 2 transitions within about 0.03 eV of the lowest. The first transition at that point whose mean Kane energy is 1 eV or more lies 2.01 eV higher.", "Some polarisation reaches 1 per μm at 4.48 eV, and at 4.66 eV all of them do, a spread of 0.18 eV. The first polarisation lies at 25° from a and the last at 31° from c, 53° apart.", "Up to 11 eV, the mean ε₂, smoothed by 0.1 eV, has peaks of 1.1 at 5.3 eV, 4.7 at 7.1 eV and 5.0 at 10.1 eV."]}, "run_times": {"this_property": ["HSE06 single point with band energies (52 atoms, 12 k-points, bands at 7 k-points, spin-polarised): 2.1 min on 32 vCPUs (AMD EPYC).", "r²SCAN+U single point with independent-particle optics (52 atoms, 60 k-points, 30-point k-mesh for the optics, 463 bands, k·p interpolation between the k-points, spin-polarised): 4.8 min on 16 vCPUs (AMD EPYC).", "r²SCAN+U single point with independent-particle optics (52 atoms, 60 k-points, 1 k-point for the optics, 178 empty bands, spin-polarised): 2.2 min on 16 vCPUs (AMD EPYC).", "Together these used 3.0 vCPU-hours."]}}